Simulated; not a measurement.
{"formula": "Fe2Pt9Ga", "space_group": "P4/mmm", "property": "altermagnetism and spin splitting", "method": {"name": "r²SCAN", "program": "dft", "known_error": "Its classing of a given order agreed with a second analysis for all 137 antiferromagnets in our tests, so it is as sure as the calculated order and structure."}, "notes": ["The values leave out spin–orbit coupling.", "The remaining notes are on the crystal's structure and ground state.", "r²SCAN puts the magnetic metals Cr, Fe and Co too low in energy beside many of their compounds, so one that has been made can seem unstable, most of all where that element is among its competing phases.", "r²SCAN can give a metal moments that are too large, or that the real one lacks, and can choose the wrong order."], "caution": "The crystal's structure or ground state is in some doubt; see the notes after the results.", "structure": {"cell": {"a": 3.885, "c": 11.723}, "sites": [["Fe", "2g", 0, 0, 0.3332], ["Pt", "1c", 0.5, 0.5, 0], ["Pt", "2e", 0, 0.5, 0.5], ["Pt", "2h", 0.5, 0.5, 0.3339], ["Pt", "4i", 0, 0.5, 0.169], ["Ga", "1a", 0, 0, 0]], "relaxed_in": "r²SCAN", "starting_structure": "a calculated one from the Alexandria database"}, "values": {"is_altermagnet": false, "largest_spin_moment_within_a_sphere_μB": 3.62}, "ground_state": {"method": "r²SCAN", "program": "dft", "energy_above_hull_meV_per_atom": 6, "magnetic_order": "antiferromagnetic"}, "notes_on_the_results": {"notes": ["In the calculated order, spins are opposed in half of the Fe–Fe pairs at 3.89 Å and in none at 3.91 Å. The real crystal's pattern can be another.", "It isn't an altermagnet, since a translation takes one spin's atoms to the other's, which makes the two spins' bands the same at every k-point. None of the orders that were searched is one.", "The remaining notes are on the crystal's structure and ground state.", "In its magnetic order, a distortion strains the crystal by up to 0.4%, which is averaged out in the structure that is given."]}}